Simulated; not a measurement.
{"formula": "Mg2Pd2Sn", "space_group": "Immm", "property": "plasma frequency and Fermi velocity", "method": {"name": "r²SCAN", "program": "The DFT code and BoltzTraP2 26.3.1", "known_error": "In our tests on 28 metals, its plasma frequencies missed the measured ones by 13% in the median and were mostly too high, most of all in the magnets Fe and FeSn, at 1.7 and 2.6 times the measured."}, "notes": ["BoltzTraP2 interpolated the bands from 1024 irreducible k-points. The sums over the Fermi surface are at 300 K, without spin–orbit coupling. The plasma frequency is Drude's, unscreened. All electrons are taken to have one mean free path λ, which isn't calculated. Correlations that make electrons heavier are left out."], "values": {"plasma_frequency_eV": 5.8, "rms_fermi_velocity_1e5_m_per_s": 7.98, "resistivity_times_mean_free_path_1e-16_ohm_m2": 12.7, "lowest_plasma_frequency_eV": 4.45, "highest_plasma_frequency_eV": 7.21, "resistivity_times_mean_free_path_along_best_axis_1e-16_ohm_m2": 9.07, "resistivity_times_mean_free_path_along_worst_axis_1e-16_ohm_m2": 20.1}, "structure": {"cell": {"a": 4.381, "b": 5.612, "c": 7.603}, "sites": [["Mg", "4i", 0, 0, 0.3078], ["Pd", "4g", 0, 0.2629, 0], ["Sn", "2b", 0, 0.5, 0.5]], "relaxed_in": "r²SCAN", "starting_structure": "a guess, made by putting other elements into a known structure and scaling its cell"}, "ground_state": {"method": "r²SCAN", "program": "dft", "energy_above_hull_meV_per_atom": 90, "magnetic_order": "none"}, "notes_on_the_results": {"notes": ["The plasma frequency is 7.21 eV along a, 5.39 along c and 4.45 along b, with a root mean square of 5.80. On their own k-mesh, these sums have 0.38 states per eV and atom at the Fermi level.", "The resistivity times λ is 9.07 × 10⁻¹⁶ Ω m² along a, 13.0 along c and 20.1 along b, with a harmonic mean of 12.7.", "The remaining notes are on the crystal's structure and ground state.", "Another structure of this formula, one from Alexandria in space group P4/mbm, lies 26 meV per atom below the crystal."]}, "run_times": {"this_property": ["r²SCAN single point with band energies, 4 runs (5 atoms, 576 k-points): from 26 s (bands at 132 k-points) to 40 s (bands at 320 k-points) on 4 vCPUs (Intel Xeon), summing to 2.1 min.", "r²SCAN single point with band energies (5 atoms, 576 k-points, bands at 1,024 k-points): 9 s on 16 vCPUs (AMD EPYC).", "BoltzTraP2, band interpolation and Boltzmann transport, 3 runs (5 atoms, 3 bands): from 10 s (356 irreducible k-points) to 12 s (1,024 irreducible k-points) on 4 vCPUs (AMD EPYC), summing to 34 s.", "Together these used 13 vCPU-minutes."]}}